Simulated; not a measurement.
{"material": "La₂Ni₃ on Ga₂AsP(001)", "family": "metallic compounds on III–V and II–VI semiconductors", "design": {"semiconductor": "Ga2AsP", "face": "(001)", "contact": "La2Ni3"}, "name": "La₂Ni₃ on Ga₂AsP(001)", "semiconductor": "Ga2AsP", "semiconductor_face": "(001)", "contact": "La2Ni3", "contact_structure": "relaxed from COD 1540869", "contact_space_group": "Cmce", "spin": "none, so any magnetic order is left out", "terminating_element": null, "segregated_element": null, "method": "Periodic cells of alternating semiconductor and contact, each with two interfaces and its own orientation of the contact, which takes the strain. The learned potential PET-MAD chose each cell's endings and arrangement. Our DFT code then relaxed all but the semiconductor's middle in r²SCAN (PAW, 480 eV). A barrier joins r²SCAN's Fermi level to the bulk's HSE06 band edges through the electrostatic potential in that middle, with spin–orbit coupling in the valence edge. It and the interface energy are means of the cell's two interfaces. The interface energy is against the bulk semiconductor and the strained contact, whose strain energy is the learned potential's, at the chemical potentials given, and against the pure element for any added atoms. A relaxation has settled once its forces are under 0.12 eV/Å and the next step promises under 0.03 eV, or once they are under 0.35 eV/Å and two steps have gained under 0.03 eV.", "check_against_measurements": {"summary": "This method failed its comparison with measurements on such contacts. Against 47 published barriers of cleanly laid contacts on III–V crystals, nearly all pure metals and two on an antimony-covered face, it was 0.30 eV off (root mean square), and 0.19 eV too low on average. The difference between two contacts on one crystal was 0.22 eV off, which is worse than the 0.17 eV of predicting none, though the difference between two semiconductors under one metal did beat that. These compounds, the ordered alloys and interface energies are unchecked. So these values are this method's, and aren't known to be a real contact's.", "properties": {}}, "notes": ["arsenic's chemical potential is against its layers as r²SCAN relaxed them, which lie much further apart than in grey arsenic", "every interface is clean and at 0 K; the search lets the outer 3 to 4 Å of each crystal mix, which for a reactive metal can take up most or all of the contact, as that may be only 11 Å thick", "the search is short and can miss the lowest arrangement, and the barriers have no image lowering or band bending", "the k-mesh is shifted to leave out the zone's centre, so states at a band's very edge aren't sampled; a negative barrier means that the Fermi level lies in the band, and its size is rough", "VASP supplied the band edges' small steps from the k-mesh to the true extrema, and the spin–orbit shift", "Ga₂AsP is an ordered crystal, which stands for the alloy with equal parts"], "caution": "Some of these results are doubtful; see the notes after them.", "electron_barrier_eV": 0.8, "hole_barrier_eV": 1.01, "hse06_band_gap_eV": 1.81, "interface_energy_J_per_m2": -2.05, "values_are": "means over the cells", "cells_without_a_result": 0, "barrier_standard_error_eV": 0.14, "barrier_standard_error_is": "from the 0.14 eV by which such a contact's cells usually scatter", "chemical_potentials_against_the_elements_eV": {"Ga": -0.32, "As": -0.64, "P": -0.64, "La": -0.34, "Ni": -0.23}, "cells": [{"contact_face": "(010)", "contact_strains_percent": [-1.9, -6.6], "area_angstrom2": 108.1, "formula": "As35Ga63La38Ni46P36", "electron_barrier_eV": 0.8, "hole_barrier_eV": 1.01, "interface_energy_J_per_m2": -2.05, "rough_electron_barriers_at_the_semiconductors_upper_and_lower_faces_from_the_field_in_its_middle_eV": [0.87, 0.73], "depth_of_the_deepest_atom_whose_bonding_differs_from_the_bulks_angstrom": 4.3, "k_mesh": [4, 2, 1], "largest_force_eV_per_angstrom": 0.083, "relaxation_settled": true, "thickest_mixed_layer_angstrom": 7.8, "contact_atoms": 84, "contact_atoms_over_3.6_angstrom_from_the_semiconductors": 34, "structure_from_the_learned_potential": {"lattice_angstrom": [[3.93, 7.861, 0.0], [-11.791, 3.931, 0.0], [3.528, -0.093, 41.708]], "species": ["Ni", "Ni", "Ni", "Ni", "Ni", "Ni", "La", "La", "La", "La", "P", "P", "Ni", "Ga", "La", "La", "La", "P", "P", "P", "P", "Ni", "La", "Ni", "La", "La", "P", "P", "Ni", "Ni", "Ga", "Ni", "La", "Ga", "La", "Ga", "Ga", "Ga", "Ga", "La", "As", "As", "As", "As", "As", "As", "As", "Ga", "Ga", "Ga", "Ga", "Ga", "Ga", "Ga", "P", "P", "P", "P", "P", "P", "P", "Ga", "Ga", "Ga", "Ga", "Ga", "Ga", "Ga", "As", "As", "As", "As", "As", "As", "As", "Ga", "Ga", "Ga", "Ga", "Ga", "Ga", "Ga", "P", "P", "P", "P", "P", "P", "P", "Ga", "Ga", "Ga", "Ga", "Ga", "Ga", "Ga", "As", "As", "As", "As", "As", "As", "As", "Ga", "Ga", "Ga", "Ga", "Ga", "Ga", "Ga", "P", "P", "P", "P", "P", "P", "P", "Ga", "Ga", "Ga", "Ga", "Ga", "Ga", "Ga", "As", "As", "As", "As", "As", "As", "As", "Ni", "Ga", "Ga", "Ga", "Ga", "Ga", "Ga", "Ga", "P", "P", "P", "P", "Ga", "P", "P", "Ga", "La", "Ga", "Ga", "La", "Ga", "La", "La", "Ni", "P", "Ga", "Ni", "La", "As", "As", "Ni", "As", "La", "As", "La", "As", "Ga", "As", "As", "La", "La", "La", "La", "La", "La", "Ni", "Ni", "Ni", "Ni", "Ni", "Ni", "Ni", "Ni", "Ni", "Ni", "Ni", "Ni", "Ni", "Ni", "Ni", "Ni", "Ni", "Ni", "La", "La", "La", "La", "La", "La", "La", "La", "La", "La", "La", "La", "Ni", "Ni", "Ni", "Ni", "Ni", "Ni", "Ni", "Ni", "Ni", "Ni", "Ni", "Ni"], "cartesian_positions_angstrom": [[-5.114, 9.589, -18.478], [-10.637, 3.387, -18.496], [-0.085, 1.524, -18.369], [-1.175, 3.544, -18.347], [-3.85, 7.617, -18.086], [-2.467, 5.517, -18.117], [-4.172, 2.703, -17.865], [2.118, 7.208, -17.631], [-7.68, 4.324, -17.79], [-9.727, 7.448, -17.26], [-0.369, 5.28, -17.138], [-10.676, 4.642, -16.718], [-3.458, 9.78, -16.705], [-4.574, 5.696, -16.787], [-1.99, 7.639, -16.243], [-6.444, 9.353, -16.061], [-1.188, 2.636, -15.679], [-7.07, 6.456, -15.208], [3.058, 6.24, -14.224], [-3.901, 9.143, -14.579], [-3.674, 1.299, -14.575], [-4.812, 6.936, -14.692], [-5.641, 3.615, -14.514], [-8.54, 7.898, -14.244], [-9.322, 4.742, -14.192], [0.178, 5.846, -14.244], [-2.949, 5.56, -14.203], [1.091, 3.22, -14.036], [-2.812, 3.381, -13.583], [-7.076, 6.096, -12.922], [-6.203, 8.211, -12.868], [-4.7, 10.05, -12.759], [-2.306, 8.058, -12.222], [-0.911, 3.608, -12.189], [2.032, 8.319, -12.154], [-4.751, 5.937, -12.524], [-7.052, 3.776, -11.833], [-4.252, 3.491, -11.635], [-10.923, 2.787, -12.48], [-9.448, 7.9, -11.512], [-0.052, 5.943, -10.937], [-7.667, 5.773, -10.52], [0.014, 1.948, -10.516], [-7.888, 10.009, -10.292], [-3.85, 5.711, -10.312], [-4.057, 9.633, -10.457], [-3.977, 1.57, -10.24], [-1.791, 5.91, -9.049], [1.836, 6.027, -9.001], [-9.765, 5.802, -9.031], [-5.829, 5.919, -8.926], [-5.912, 9.848, -8.911], [-2.061, 9.811, -8.93], [-1.911, 1.977, -8.932], [1.959, 3.942, -7.741], [-1.926, 3.963, -7.666], [-1.98, 7.825, -7.618], [-5.896, 3.929, -7.621], [-9.805, 3.944, -7.591], [-5.906, 7.872, -7.598], [1.933, 7.887, -7.568], [-7.832, 3.937, -6.254], [-7.882, 7.87, -6.29], [-3.918, 3.936, -6.289], [-3.944, 7.847, -6.261], [0.002, -0.006, -6.258], [0.02, 3.926, -6.295], [-0.036, 7.871, -6.245], [-7.861, 5.896, -4.842], [-7.861, 9.827, -4.842], [-3.93, 5.896, -4.842], [-3.93, 9.827, -4.842], [0.0, 1.965, -4.842], [0.0, 5.896, -4.842], [-3.93, 1.965, -4.842], [-9.826, 5.896, -3.402], [1.965, 5.896, -3.402], [-5.896, 5.896, -3.402], [-5.896, 9.827, -3.402], [-1.965, 1.965, -3.402], [-1.965, 5.896, -3.402], [-1.965, 9.827, -3.402], [-9.826, 3.931, -2.06], [1.965, 3.931, -2.06], [-5.896, 3.931, -2.06], [-5.896, 7.862, -2.06], [1.965, 7.862, -2.06], [-1.965, 3.931, -2.06], [-1.965, 7.862, -2.06], [-7.861, 3.931, -0.719], [-7.861, 7.862, -0.719], [-3.93, 3.931, -0.719], [-3.93, 7.862, -0.719], [0.0, 0.0, -0.719], [0.0, 3.931, -0.719], [0.0, 7.862, -0.719], [-7.861, 5.896, 0.719], [-7.861, 9.827, 0.719], [-3.93, 5.896, 0.719], [-3.93, 9.827, 0.719], [0.0, 1.965, 0.719], [0.0, 5.896, 0.719], [-3.93, 1.965, 0.719], [-9.826, 5.896, 2.159], [1.965, 5.896, 2.159], [-5.896, 5.896, 2.159], [-5.896, 9.827, 2.159], [-1.965, 1.965, 2.159], [-1.965, 5.896, 2.159], [-1.965, 9.827, 2.159], [-9.826, 3.931, 3.501], [1.965, 3.931, 3.501], [-5.896, 3.931, 3.501], [-5.896, 7.862, 3.501], [1.965, 7.862, 3.501], [-1.965, 3.931, 3.501], [-1.965, 7.862, 3.501], [-7.861, 3.931, 4.842], [-7.861, 7.862, 4.842], [-3.93, 3.931, 4.842], [-3.93, 7.862, 4.842], [0.0, 0.0, 4.842], [0.0, 3.931, 4.842], [0.0, 7.862, 4.842], [-7.886, 5.89, 6.262], [-7.828, 9.833, 6.28], [-4.068, 5.874, 6.259], [-3.941, 9.818, 6.237], [-0.039, 1.954, 6.368], [0.018, 5.916, 6.28], [-3.843, 1.992, 6.434], [-2.733, 3.76, 7.568], [-2.054, 6.037, 7.556], [-5.854, 9.838, 7.708], [-2.021, 9.828, 7.67], [2.02, 5.887, 7.706], [-9.809, 5.91, 7.718], [-6.02, 5.805, 7.781], [-1.468, 2.051, 8.398], [-5.946, 7.832, 9.037], [-9.59, 3.927, 9.06], [1.882, 3.964, 9.118], [-2.103, 7.826, 9.071], [-3.787, 4.587, 9.458], [-6.034, 3.839, 9.233], [1.94, 7.555, 9.408], [-3.991, 6.914, 10.22], [-0.835, 4.973, 10.257], [-7.881, 8.403, 10.264], [-7.48, 11.213, 10.389], [-4.09, 1.607, 10.499], [-0.924, 1.583, 10.847], [-4.368, 9.982, 11.09], [-9.648, 6.002, 11.405], [-5.986, 7.419, 11.365], [-3.075, 4.084, 11.729], [-6.096, 5.07, 11.845], [-7.157, 9.555, 12.144], [2.155, 6.628, 12.337], [-0.697, 7.248, 12.814], [-2.01, 9.416, 12.955], [-4.681, 3.513, 13.049], [1.046, 3.994, 13.424], [-3.475, 6.56, 13.361], [-8.371, 4.25, 13.446], [-1.538, 2.588, 13.644], [-5.991, 8.218, 13.643], [-6.601, 10.842, 14.047], [2.289, 7.7, 15.139], [-3.795, 4.077, 15.076], [-8.517, 8.755, 15.514], [-3.768, 9.964, 15.546], [-6.391, 5.648, 15.475], [-10.119, 5.677, 15.648], [-0.36, 9.016, 15.576], [-0.342, 5.58, 15.79], [-7.493, 11.356, 16.299], [-6.181, 9.395, 16.43], [-3.438, 5.703, 16.616], [-0.966, 1.653, 16.493], [-2.169, 3.63, 16.644], [-4.78, 7.548, 16.809], [-2.34, 7.671, 17.074], [-9.422, 3.426, 17.684], [-0.003, 3.548, 17.648], [-4.822, 3.539, 17.096], [-7.048, 7.486, 17.664], [2.007, 7.465, 17.498], [-7.076, 3.423, 18.041], [-9.441, 7.529, 18.124], [-0.193, 7.662, 18.39], [-1.624, 9.524, 18.296], [-8.261, 5.485, 17.988], [1.003, 5.556, 18.434], [-5.485, 5.406, 18.902], [-7.966, 9.852, 18.962], [-2.623, 2.224, 18.847], [-1.839, 5.705, 19.058], [-4.399, 8.743, 19.077], [-11.071, 5.196, 18.921], [-5.263, 2.456, 20.83], [-7.85, 7.098, 20.911], [1.279, 7.299, 21.227], [-8.64, 3.726, 20.798], [0.68, 3.995, 20.844], [-2.668, 7.185, 22.287], [-5.193, 7.23, 21.544], [-7.536, 11.412, 21.478], [-2.315, 3.574, 21.419], [-4.028, 5.103, 21.109], [-6.282, 9.362, 21.591], [-0.956, 1.625, 21.385], [-4.179, 9.184, 22.596], [-10.39, 5.552, 22.13], [-1.056, 5.286, 22.498], [-6.231, 5.168, 22.072], [-8.506, 9.474, 22.389], [-3.111, 1.707, 22.687]]}, "structure_relaxed_in_r2scan": {"lattice_angstrom": [[3.93, 7.861, 0.0], [-11.791, 3.931, 0.0], [3.414, -0.169, 41.852]], "species": ["Ni", "Ni", "Ni", "Ni", "Ni", "Ni", "La", "La", "La", "La", "P", "P", "Ni", "Ga", "La", "La", "La", "P", "P", "P", "P", "Ni", "La", "Ni", "La", "La", "P", "P", "Ni", "Ni", "Ga", "Ni", "La", "Ga", "La", "Ga", "Ga", "Ga", "Ga", "La", "As", "As", "As", "As", "As", "As", "As", "Ga", "Ga", "Ga", "Ga", "Ga", "Ga", "Ga", "P", "P", "P", "P", "P", "P", "P", "Ga", "Ga", "Ga", "Ga", "Ga", "Ga", "Ga", "As", "As", "As", "As", "As", "As", "As", "Ga", "Ga", "Ga", "Ga", "Ga", "Ga", "Ga", "P", "P", "P", "P", "P", "P", "P", "Ga", "Ga", "Ga", "Ga", "Ga", "Ga", "Ga", "As", "As", "As", "As", "As", "As", "As", "Ga", "Ga", "Ga", "Ga", "Ga", "Ga", "Ga", "P", "P", "P", "P", "P", "P", "P", "Ga", "Ga", "Ga", "Ga", "Ga", "Ga", "Ga", "As", "As", "As", "As", "As", "As", "As", "Ni", "Ga", "Ga", "Ga", "Ga", "Ga", "Ga", "Ga", "P", "P", "P", "P", "Ga", "P", "P", "Ga", "La", "Ga", "Ga", "La", "Ga", "La", "La", "Ni", "P", "Ga", "Ni", "La", "As", "As", "Ni", "As", "La", "As", "La", "As", "Ga", "As", "As", "La", "La", "La", "La", "La", "La", "Ni", "Ni", "Ni", "Ni", "Ni", "Ni", "Ni", "Ni", "Ni", "Ni", "Ni", "Ni", "Ni", "Ni", "Ni", "Ni", "Ni", "Ni", "La", "La", "La", "La", "La", "La", "La", "La", "La", "La", "La", "La", "Ni", "Ni", "Ni", "Ni", "Ni", "Ni", "Ni", "Ni", "Ni", "Ni", "Ni", "Ni"], "cartesian_positions_angstrom": [[-5.054, 9.702, -18.496], [-10.551, 3.524, -18.422], [-0.047, 1.626, -18.278], [-1.113, 3.688, -18.324], [-3.771, 7.749, -18.074], [-2.347, 5.688, -18.093], [-4.079, 2.875, -17.761], [2.247, 7.284, -17.407], [-7.562, 4.511, -17.707], [-9.606, 7.552, -17.139], [-0.258, 5.372, -17.065], [-10.563, 4.778, -16.673], [-3.413, 9.885, -16.732], [-4.613, 5.925, -16.711], [-1.871, 7.756, -16.208], [-6.339, 9.359, -16.037], [-1.122, 2.784, -15.608], [-6.961, 6.499, -15.061], [3.02, 6.208, -14.462], [-3.749, 9.291, -14.6], [-3.586, 1.398, -14.558], [-4.655, 7.147, -14.632], [-5.608, 3.714, -14.513], [-8.486, 7.914, -14.131], [-9.269, 4.72, -14.121], [0.164, 5.852, -14.138], [-2.899, 5.712, -14.226], [1.138, 3.23, -13.906], [-2.802, 3.539, -13.574], [-7.118, 5.951, -12.78], [-6.22, 8.074, -12.887], [-4.737, 9.956, -12.79], [-2.208, 8.17, -12.239], [-0.912, 3.674, -12.113], [2.102, 8.354, -12.209], [-4.696, 5.956, -12.554], [-7.025, 3.664, -11.828], [-4.296, 3.495, -11.652], [-11.013, 2.583, -12.692], [-9.389, 7.86, -11.382], [-0.049, 5.952, -10.898], [-7.714, 5.647, -10.446], [-0.001, 1.992, -10.47], [-7.96, 10.25, -10.347], [-3.872, 5.713, -10.314], [-4.111, 9.563, -10.485], [-3.95, 1.56, -10.253], [-1.823, 5.902, -9.056], [1.823, 5.999, -8.987], [-9.792, 5.749, -8.988], [-5.85, 5.922, -8.927], [-5.987, 9.832, -8.972], [-2.069, 9.801, -8.963], [-1.917, 1.99, -8.918], [1.954, 3.913, -7.722], [-1.939, 3.971, -7.639], [-1.99, 7.827, -7.627], [-5.901, 3.921, -7.628], [-9.829, 3.889, -7.578], [-5.932, 7.881, -7.609], [1.924, 7.885, -7.572], [-7.841, 3.93, -6.267], [-7.895, 7.868, -6.297], [-3.93, 3.934, -6.294], [-3.955, 7.849, -6.281], [-0.018, -0.013, -6.26], [0.016, 3.922, -6.3], [-0.045, 7.872, -6.259], [-7.861, 5.896, -4.842], [-7.861, 9.827, -4.842], [-3.93, 5.896, -4.842], [-3.93, 9.827, -4.842], [0.0, 1.965, -4.842], [0.0, 5.896, -4.842], [-3.93, 1.965, -4.842], [-9.826, 5.896, -3.402], [1.965, 5.896, -3.402], [-5.896, 5.896, -3.402], [-5.896, 9.827, -3.402], [-1.965, 1.965, -3.402], [-1.965, 5.896, -3.402], [-1.965, 9.827, -3.402], [-9.826, 3.931, -2.06], [1.965, 3.931, -2.06], [-5.896, 3.931, -2.06], [-5.896, 7.862, -2.06], [1.965, 7.862, -2.06], [-1.965, 3.931, -2.06], [-1.965, 7.862, -2.06], [-7.861, 3.931, -0.719], [-7.861, 7.862, -0.719], [-3.93, 3.931, -0.719], [-3.93, 7.862, -0.719], [0.0, 0.0, -0.719], [0.0, 3.931, -0.719], [0.0, 7.862, -0.719], [-7.861, 5.896, 0.719], [-7.861, 9.827, 0.719], [-3.93, 5.896, 0.719], [-3.93, 9.827, 0.719], [0.0, 1.965, 0.719], [0.0, 5.896, 0.719], [-3.93, 1.965, 0.719], [-9.826, 5.896, 2.159], [1.965, 5.896, 2.159], [-5.896, 5.896, 2.159], [-5.896, 9.827, 2.159], [-1.965, 1.965, 2.159], [-1.965, 5.896, 2.159], [-1.965, 9.827, 2.159], [-9.826, 3.931, 3.501], [1.965, 3.931, 3.501], [-5.896, 3.931, 3.501], [-5.896, 7.862, 3.501], [1.965, 7.862, 3.501], [-1.965, 3.931, 3.501], [-1.965, 7.862, 3.501], [-7.861, 3.931, 4.842], [-7.861, 7.862, 4.842], [-3.93, 3.931, 4.842], [-3.93, 7.862, 4.842], [0.0, 0.0, 4.842], [0.0, 3.931, 4.842], [0.0, 7.862, 4.842], [-7.882, 5.883, 6.243], [-7.852, 9.819, 6.274], [-4.054, 5.886, 6.234], [-3.924, 9.819, 6.231], [-0.045, 1.947, 6.35], [0.021, 5.895, 6.261], [-3.867, 1.99, 6.388], [-2.676, 3.638, 7.578], [-2.044, 5.924, 7.567], [-5.857, 9.809, 7.671], [-1.998, 9.809, 7.674], [1.993, 5.82, 7.722], [-9.808, 5.871, 7.687], [-6.002, 5.75, 7.749], [-1.452, 1.924, 8.435], [-5.96, 7.797, 8.968], [-9.593, 3.902, 9.013], [1.909, 3.875, 9.107], [-2.047, 7.778, 9.02], [-3.715, 4.543, 9.477], [-6.002, 3.815, 9.228], [1.928, 7.502, 9.362], [-3.981, 6.919, 10.1], [-0.693, 4.961, 10.258], [-7.874, 8.391, 10.238], [-7.539, 11.233, 10.267], [-4.066, 1.558, 10.536], [-0.927, 1.726, 10.923], [-4.345, 9.992, 11.017], [-9.634, 5.974, 11.484], [-6.002, 7.366, 11.236], [-2.897, 3.981, 11.723], [-6.082, 5.068, 11.866], [-7.035, 9.653, 12.052], [2.219, 6.719, 12.365], [-0.614, 7.362, 12.895], [-2.024, 9.505, 13.022], [-4.589, 3.563, 13.005], [1.219, 4.064, 13.554], [-3.382, 6.553, 13.208], [-8.22, 4.2, 13.409], [-1.312, 2.502, 13.717], [-5.95, 8.127, 13.415], [-6.834, 11.54, 13.606], [2.206, 7.65, 15.339], [-3.521, 4.105, 14.985], [-8.145, 8.85, 15.288], [-4.166, 9.828, 15.439], [-6.221, 5.506, 15.394], [-9.927, 5.737, 15.759], [-0.461, 9.114, 15.611], [-0.247, 5.578, 15.836], [-7.434, 11.347, 16.337], [-6.272, 9.382, 17.108], [-3.389, 5.78, 16.511], [-0.928, 1.631, 16.578], [-2.174, 3.604, 16.772], [-4.834, 7.51, 16.956], [-2.41, 7.741, 17.233], [-9.376, 3.56, 17.745], [0.014, 3.548, 17.672], [-4.668, 3.66, 17.082], [-7.219, 7.286, 17.544], [1.888, 7.504, 17.646], [-7.021, 3.598, 17.742], [-9.478, 7.525, 18.356], [-0.345, 7.666, 18.596], [-1.63, 9.692, 18.28], [-8.292, 5.464, 18.521], [0.9, 5.56, 18.609], [-5.535, 5.526, 18.935], [-8.136, 9.769, 19.03], [-2.698, 2.085, 18.911], [-1.919, 5.557, 19.036], [-4.283, 8.986, 19.1], [-11.121, 5.199, 18.983], [-5.204, 2.594, 21.006], [-7.801, 7.186, 21.254], [1.313, 7.343, 21.475], [-8.725, 3.8, 21.124], [0.618, 4.003, 21.032], [-2.584, 7.244, 22.165], [-5.194, 7.309, 21.676], [-7.58, 11.471, 21.586], [-2.338, 3.698, 21.566], [-4.127, 5.166, 21.212], [-6.26, 9.465, 21.708], [-1.018, 1.712, 21.542], [-4.128, 9.222, 22.729], [-10.518, 5.577, 22.443], [-1.075, 5.304, 22.807], [-6.198, 5.261, 22.399], [-8.471, 9.548, 22.619], [-3.182, 1.794, 22.833]]}}], "notes_on_the_results": {"notes": ["in cell 1 the two interfaces together are rich in the semiconductor's anions, as the search could choose among a face's endings and add atoms; a real contact with fewer to draw on could have another barrier", "the chemical potentials given are in the middle of the range that the two crystals allow; the search could add or remove atoms at those, as if from a reservoir, and the interface energy includes what that gained; had the two crystals been their only source, with pure elements left over, the same cells would give about −1.6 J/m², or less if those elements reacted in turn", "in its cell the two crystals have mixed, so the interface isn't abrupt: the barrier there is that of the mixed layer found, and not of the contact's own crystal and face, and the interface energy includes the heat of that reaction, as far as this thin cell and short search let it go"]}, "run_times": ["structure search with the learned potential PET-MAD, 2 runs (183 to 218 atoms): 1,101 to 1,349 s each on 16 vCPUs (AMD EPYC).", "r²SCAN relaxation in our DFT code (218 atoms): 675 s on 60 vCPUs (AMD EPYC).", "r²SCAN single point in our DFT code (218 atoms): 987 s on 60 vCPUs (AMD EPYC)."]}